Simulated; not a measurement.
{"material": "VSn₂ on Ge(110)", "family": "metallic compounds on silicon and germanium", "design": {"semiconductor": "Ge", "face": "(110)", "contact": "VSn2"}, "name": "VSn₂ on Ge(110)", "semiconductor": "Ge", "semiconductor_face": "(110)", "contact": "VSn2", "contact_structure": "relaxed from COD 1528218", "contact_space_group": "Fddd", "spin": "none, so any magnetic order is left out", "terminating_element": null, "segregated_element": null, "method": "Periodic cells of alternating semiconductor and contact, each with two interfaces and its own orientation of the contact, which takes the strain. The learned potential PET-MAD chose each cell's endings and arrangement. Our DFT code then relaxed all but the semiconductor's middle in r²SCAN (PAW, 480 eV). A barrier joins r²SCAN's Fermi level to the bulk's HSE06 band edges through the electrostatic potential in that middle, with spin–orbit coupling in the valence edge. It and the interface energy are means of the cell's two interfaces. The interface energy is against the bulk semiconductor and the strained contact, whose strain energy is the learned potential's, at the chemical potentials given, which are in the middle of any range that is left free, and against the pure element for any added atoms. That with no reservoir has each cell at the potentials that favour it least, of those that the two crystals allow. A relaxation has settled once its forces are under 0.12 eV/Å and the next step promises under 0.03 eV, or once they are under 0.35 eV/Å and two steps have gained under 0.03 eV.", "check_against_measurements": {"summary": "This method failed its comparison with measurements on such contacts. Against published barriers of 12 compound contacts on Si and Ge, half of them sputtered nitrides and most with one reading, it was 0.30 eV off (root mean square). The difference between two contacts was 0.36 eV off, which is worse than the 0.26 eV of predicting none, and had the right sign in only 7 of 18 pairs that differ by 0.2 eV or more. Three of the nitrides, including the worst miss, had an amorphous layer at the interface, which the calculation lacks, but it fails without them too. SiGe and interface energies are unchecked. So these values are this method's, and aren't known to be a real contact's.", "properties": {}}, "known_limit": "In the comparison with measurements, six of the seven contacts on Ge whose electron barriers were calculated under 0.35 eV measure 0.49 to 0.60 eV. So a low calculated electron barrier on Ge, or a high one for holes, is probably not a real contact's.", "notes": ["every interface is clean and at 0 K; the search lets the outer 3 to 4 Å of each crystal mix, which for a reactive metal can take up most or all of the contact, as that may be only 11 Å thick", "the search is short and can miss the lowest arrangement, and the barriers have no image lowering or band bending", "the k-mesh is shifted to leave out the zone's centre, so states at a band's very edge aren't sampled; a negative barrier means that the Fermi level lies in the band, and its size is rough", "VASP supplied the band edges' small steps from the k-mesh to the true extrema, and the spin–orbit shift"], "electron_barrier_eV": 0.62, "hole_barrier_eV": 0.03, "hse06_band_gap_eV": 0.65, "interface_energy_J_per_m2": 0.81, "interface_energy_with_no_reservoir_J_per_m2": 0.86, "values_are": "means over the cells", "cells_without_a_result": 0, "barrier_standard_error_eV": 0.08, "barrier_standard_error_is": "from the 0.14 eV by which such a contact's cells usually scatter", "chemical_potentials_against_the_elements_eV": {"Ge": 0.0, "V": -0.15, "Sn": -0.08}, "cells": [{"contact_face": "(001)", "contact_strains_percent": [5.7, 3.9], "area_angstrom2": 113.9, "formula": "Ge130Sn56V24", "electron_barrier_eV": 0.61, "hole_barrier_eV": 0.04, "interface_energy_J_per_m2": 0.75, "k_mesh": [6, 2, 1], "largest_force_eV_per_angstrom": 0.085, "relaxation_settled": true, "thickest_mixed_layer_angstrom": 0.0, "contact_atoms": 80, "contact_atoms_over_3.6_angstrom_from_the_semiconductors": 62, "structure_from_the_learned_potential": {"lattice_angstrom": [[0.0, 5.676, 0.0], [-20.067, 0.0, 0.0], [-4.355, 0.669, 42.162]], "species": ["Sn", "Sn", "Sn", "Sn", "V", "V", "V", "V", "V", "V", "V", "V", "Sn", "Sn", "Sn", "Sn", "Sn", "Sn", "Sn", "Sn", "Sn", "Sn", "Sn", "Sn", "Ge", "Ge", "Ge", "Ge", "Ge", "Ge", "Ge", "Ge", "Ge", "Ge", "Ge", "Ge", "Ge", "Ge", "Ge", "Ge", "Ge", "Ge", "Ge", "Ge", "Ge", "Ge", "Ge", "Ge", "Ge", "Ge", "Ge", "Ge", "Ge", "Ge", "Ge", "Ge", "Ge", "Ge", "Ge", "Ge", "Ge", "Ge", "Ge", "Ge", "Ge", "Ge", "Ge", "Ge", "Ge", "Ge", "Ge", "Ge", "Ge", "Ge", "Ge", "Ge", "Ge", "Ge", "Ge", "Ge", "Ge", "Ge", "Ge", "Ge", "Ge", "Ge", "Ge", "Ge", "Ge", "Ge", "Ge", "Ge", "Ge", "Ge", "Ge", "Ge", "Ge", "Ge", "Ge", "Ge", "Ge", "Ge", "Ge", "Ge", "Ge", "Ge", "Ge", "Ge", "Ge", "Ge", "Ge", "Ge", "Ge", "Ge", "Ge", "Ge", "Ge", "Ge", "Ge", "Ge", "Ge", "Ge", "Ge", "Ge", "Ge", "Ge", "Ge", "Ge", "Ge", "Ge", "Ge", "Ge", "Ge", "Ge", "Ge", "Ge", "Ge", "Ge", "Ge", "Ge", "Ge", "Ge", "Ge", "Ge", "Ge", "Ge", "Ge", "Ge", "Ge", "Ge", "Ge", "Ge", "Ge", "Ge", "Sn", "Sn", "Sn", "Sn", "Sn", "Sn", "Sn", "Sn", "Sn", "Sn", "Sn", "Sn", "V", "V", "V", "V", "V", "V", "V", "V", "Sn", "Sn", "Sn", "Sn", "Sn", "Sn", "Sn", "Sn", "Sn", "Sn", "Sn", "Sn", "Sn", "Sn", "Sn", "Sn", "V", "V", "V", "V", "V", "V", "V", "V", "Sn", "Sn", "Sn", "Sn", "Sn", "Sn", "Sn", "Sn", "Sn", "Sn", "Sn", "Sn"], "cartesian_positions_angstrom": [[-10.361, 0.369, -17.522], [-0.376, 0.5, -17.3], [-5.396, 3.193, -17.326], [-15.431, 3.203, -17.043], [-10.208, 3.236, -16.718], [-7.981, 4.521, -16.74], [-5.31, 0.39, -16.616], [-0.333, 3.351, -16.484], [-15.146, 0.435, -16.406], [-12.844, 1.68, -16.444], [-18.066, 4.676, -16.34], [-3.101, 1.712, -16.454], [-2.887, 4.577, -16.038], [-7.871, 1.747, -16.187], [-12.778, 4.484, -16.072], [-18.011, 1.928, -15.644], [-9.699, 4.851, -14.57], [-10.845, 1.784, -14.44], [-1.296, 1.832, -14.328], [-6.72, 5.011, -14.458], [-19.866, 4.985, -14.274], [-16.5, 5.204, -14.206], [-13.844, 1.144, -13.989], [-4.377, 1.093, -14.001], [-12.327, 4.564, -12.294], [-18.056, 2.449, -12.226], [-5.758, 2.8, -12.248], [-3.913, 4.516, -12.185], [-7.95, 4.171, -12.156], [-10.271, 3.024, -12.139], [-1.949, 2.947, -11.99], [-14.077, 2.842, -11.951], [-16.205, 4.035, -11.893], [-19.88, 4.08, -11.819], [-8.001, 0.063, -10.186], [-10.084, 1.46, -10.156], [-12.081, 5.674, -10.088], [-5.956, 1.483, -10.119], [-2.005, 1.421, -10.048], [-18.038, 1.384, -10.015], [-3.999, 5.68, -10.024], [-20.034, 5.681, -9.985], [-14.069, 1.405, -9.973], [-16.068, 5.623, -9.998], [-8.032, 4.314, -8.106], [-10.016, 2.822, -8.075], [-12.021, 4.26, -8.056], [-6.038, 2.847, -8.057], [-2.005, 2.827, -8.029], [-18.058, 2.83, -8.026], [-4.016, 4.249, -8.029], [-14.038, 2.842, -8.001], [-0.003, 4.25, -8.006], [-16.049, 4.238, -7.994], [-14.047, 1.419, -6.02], [-10.033, 1.419, -6.02], [-6.02, 1.419, -6.02], [-2.007, 1.419, -6.02], [-18.06, 1.419, -6.02], [-12.04, 0.0, -6.02], [-8.027, 0.0, -6.02], [-4.013, 0.0, -6.02], [0.0, 0.0, -6.02], [-16.053, 0.0, -6.02], [-12.04, 4.257, -4.013], [-8.027, 4.257, -4.013], [-4.013, 4.257, -4.013], [0.0, 4.257, -4.013], [-16.053, 4.257, -4.013], [-10.033, 2.838, -4.013], [-6.02, 2.838, -4.013], [-2.007, 2.838, -4.013], [-18.06, 2.838, -4.013], [-14.047, 2.838, -4.013], [-10.033, 1.419, -2.007], [-6.02, 1.419, -2.007], [-2.007, 1.419, -2.007], [-18.06, 1.419, -2.007], [-14.047, 1.419, -2.007], [-8.027, 0.0, -2.007], [-4.013, 0.0, -2.007], [0.0, 0.0, -2.007], [-16.053, 0.0, -2.007], [-12.04, 0.0, -2.007], [-8.027, 4.257, 0.0], [-4.013, 4.257, 0.0], [0.0, 4.257, 0.0], [-16.053, 4.257, 0.0], [-12.04, 4.257, 0.0], [-6.02, 2.838, 0.0], [-2.007, 2.838, 0.0], [-18.06, 2.838, 0.0], [-14.047, 2.838, 0.0], [-10.033, 2.838, 0.0], [-6.02, 1.419, 2.007], [-2.007, 1.419, 2.007], [-18.06, 1.419, 2.007], [-14.047, 1.419, 2.007], [-10.033, 1.419, 2.007], [-4.013, 0.0, 2.007], [0.0, 0.0, 2.007], [-16.053, 0.0, 2.007], [-12.04, 0.0, 2.007], [-8.027, 0.0, 2.007], [-4.013, 4.257, 4.013], [0.0, 4.257, 4.013], [-16.053, 4.257, 4.013], [-12.04, 4.257, 4.013], [-8.027, 4.257, 4.013], [-2.007, 2.838, 4.013], [-18.06, 2.838, 4.013], [-14.047, 2.838, 4.013], [-10.033, 2.838, 4.013], [-6.02, 2.838, 4.013], [-2.007, 1.419, 6.02], [-18.06, 1.419, 6.02], [-14.047, 1.419, 6.02], [-10.033, 1.419, 6.02], [-6.02, 1.419, 6.02], [0.0, 0.0, 6.02], [-16.053, 0.0, 6.02], [-12.04, 0.0, 6.02], [-8.027, 0.0, 6.02], [-4.013, 0.0, 6.02], [-14.049, 2.856, 7.994], [-16.06, 4.251, 7.999], [-12.043, 4.265, 8.029], [-10.031, 2.845, 8.005], [-8.029, 4.267, 8.028], [-6.018, 2.846, 8.029], [-3.994, 4.245, 8.054], [-0.019, 4.274, 8.076], [-18.079, 2.838, 8.054], [-2.0, 2.78, 8.105], [-16.03, 0.015, 9.968], [-14.031, 1.474, 10.0], [-10.064, 1.412, 9.985], [-12.062, 5.713, 10.018], [-6.035, 1.415, 10.023], [-8.027, 5.673, 10.045], [-20.016, 5.636, 10.157], [-4.077, 5.613, 10.112], [-18.018, 1.42, 10.083], [-2.033, 1.358, 10.186], [-10.216, 3.011, 11.82], [-13.9, 3.057, 11.899], [-16.023, 4.253, 11.946], [-8.081, 4.146, 11.985], [-19.829, 4.068, 12.138], [-2.086, 2.926, 12.16], [-6.119, 2.574, 12.185], [-4.277, 4.292, 12.233], [-12.045, 4.638, 12.225], [-17.767, 2.528, 12.289], [-5.651, 0.319, 13.992], [-16.272, 5.973, 13.972], [-13.602, 1.884, 14.206], [-10.225, 2.102, 14.269], [-3.283, 2.029, 14.451], [-8.732, 5.26, 14.325], [-19.253, 5.305, 14.442], [-0.314, 2.241, 14.575], [-12.062, 5.163, 15.605], [-17.31, 2.619, 16.077], [-2.146, 5.339, 16.183], [-7.137, 2.512, 16.03], [-6.922, 5.374, 16.444], [-12.03, 2.412, 16.332], [-17.249, 5.416, 16.438], [-14.959, 0.986, 16.404], [-9.692, 3.735, 16.48], [-4.716, 1.024, 16.613], [-19.885, 3.853, 16.723], [-2.049, 2.565, 16.741], [-14.648, 3.898, 17.031], [-4.624, 3.899, 17.309], [-9.65, 0.915, 17.298], [-19.727, 1.049, 17.525], [-11.39, 3.831, 18.702], [-6.341, 1.046, 18.878], [-1.342, 3.927, 19.068], [-16.396, 1.028, 18.775], [-13.045, 1.021, 18.558], [-8.015, 3.928, 18.745], [-3.062, 1.111, 18.931], [-18.1, 3.948, 18.891], [-14.724, 3.843, 20.184], [-9.642, 1.024, 20.277], [-4.637, 3.91, 20.404], [-19.755, 1.065, 20.494], [-12.208, 5.393, 20.868], [-7.19, 2.586, 21.033], [-2.187, 5.466, 21.191], [-17.219, 2.359, 21.034], [-12.195, 2.298, 20.964], [-7.19, 5.181, 21.12], [-2.174, 2.374, 21.288], [-17.227, 5.41, 21.127], [-14.687, 1.025, 21.666], [-9.74, 3.86, 21.748], [-4.735, 1.069, 21.878], [-19.719, 3.926, 21.976], [-13.031, 3.834, 23.089], [-8.034, 1.042, 23.273], [-2.991, 3.931, 23.447], [-18.046, 1.063, 23.384], [-11.316, 0.972, 23.226], [-6.361, 3.835, 23.407], [-1.326, 1.064, 23.592], [-16.342, 3.823, 23.269]]}, "structure_relaxed_in_r2scan": {"lattice_angstrom": [[0.0, 5.676, 0.0], [-20.067, 0.0, 0.0], [-4.212, 0.511, 42.07]], "species": ["Sn", "Sn", "Sn", "Sn", "V", "V", "V", "V", "V", "V", "V", "V", "Sn", "Sn", "Sn", "Sn", "Sn", "Sn", "Sn", "Sn", "Sn", "Sn", "Sn", "Sn", "Ge", "Ge", "Ge", "Ge", "Ge", "Ge", "Ge", "Ge", "Ge", "Ge", "Ge", "Ge", "Ge", "Ge", "Ge", "Ge", "Ge", "Ge", "Ge", "Ge", "Ge", "Ge", "Ge", "Ge", "Ge", "Ge", "Ge", "Ge", "Ge", "Ge", "Ge", "Ge", "Ge", "Ge", "Ge", "Ge", "Ge", "Ge", "Ge", "Ge", "Ge", "Ge", "Ge", "Ge", "Ge", "Ge", "Ge", "Ge", "Ge", "Ge", "Ge", "Ge", "Ge", "Ge", "Ge", "Ge", "Ge", "Ge", "Ge", "Ge", "Ge", "Ge", "Ge", "Ge", "Ge", "Ge", "Ge", "Ge", "Ge", "Ge", "Ge", "Ge", "Ge", "Ge", "Ge", "Ge", "Ge", "Ge", "Ge", "Ge", "Ge", "Ge", "Ge", "Ge", "Ge", "Ge", "Ge", "Ge", "Ge", "Ge", "Ge", "Ge", "Ge", "Ge", "Ge", "Ge", "Ge", "Ge", "Ge", "Ge", "Ge", "Ge", "Ge", "Ge", "Ge", "Ge", "Ge", "Ge", "Ge", "Ge", "Ge", "Ge", "Ge", "Ge", "Ge", "Ge", "Ge", "Ge", "Ge", "Ge", "Ge", "Ge", "Ge", "Ge", "Ge", "Ge", "Ge", "Ge", "Ge", "Ge", "Sn", "Sn", "Sn", "Sn", "Sn", "Sn", "Sn", "Sn", "Sn", "Sn", "Sn", "Sn", "V", "V", "V", "V", "V", "V", "V", "V", "Sn", "Sn", "Sn", "Sn", "Sn", "Sn", "Sn", "Sn", "Sn", "Sn", "Sn", "Sn", "Sn", "Sn", "Sn", "Sn", "V", "V", "V", "V", "V", "V", "V", "V", "Sn", "Sn", "Sn", "Sn", "Sn", "Sn", "Sn", "Sn", "Sn", "Sn", "Sn", "Sn"], "cartesian_positions_angstrom": [[-10.437, 0.417, -17.505], [-0.443, 0.585, -17.276], [-5.473, 3.263, -17.252], [-15.512, 3.268, -16.916], [-10.314, 3.29, -16.681], [-8.058, 4.618, -16.739], [-5.469, 0.446, -16.613], [-0.42, 3.443, -16.408], [-15.212, 0.526, -16.421], [-12.912, 1.743, -16.44], [-18.161, 4.781, -16.265], [-3.216, 1.777, -16.428], [-2.963, 4.664, -15.981], [-7.968, 1.851, -16.161], [-12.864, 4.547, -16.02], [-18.165, 2.041, -15.336], [-9.845, 4.908, -14.588], [-10.9, 1.863, -14.411], [-1.374, 1.858, -14.303], [-6.85, 5.052, -14.416], [-19.971, 5.07, -14.207], [-16.48, 5.146, -14.215], [-13.91, 1.214, -13.98], [-4.513, 1.15, -13.965], [-12.312, 4.609, -12.286], [-18.074, 2.476, -12.207], [-5.752, 2.81, -12.111], [-3.95, 4.567, -12.184], [-7.953, 4.13, -12.108], [-10.296, 3.025, -12.086], [-1.996, 2.973, -11.973], [-14.051, 2.875, -11.907], [-16.203, 4.043, -11.862], [-19.909, 4.084, -11.795], [-8.004, 0.037, -10.14], [-10.072, 1.45, -10.12], [-12.076, 5.679, -10.066], [-5.958, 1.441, -10.043], [-2.013, 1.438, -10.035], [-18.049, 1.37, -10.018], [-3.986, 5.678, -9.996], [-20.05, 5.682, -9.972], [-14.066, 1.408, -9.96], [-16.063, 5.631, -9.977], [-8.034, 4.29, -8.078], [-10.016, 2.83, -8.061], [-12.027, 4.252, -8.048], [-6.036, 2.856, -8.032], [-2.0, 2.832, -8.018], [-18.061, 2.831, -8.033], [-4.009, 4.238, -8.016], [-14.049, 2.85, -7.993], [-0.005, 4.246, -7.999], [-16.058, 4.232, -7.986], [-14.047, 1.419, -6.02], [-10.033, 1.419, -6.02], [-6.02, 1.419, -6.02], [-2.007, 1.419, -6.02], [-18.06, 1.419, -6.02], [-12.04, 0.0, -6.02], [-8.027, 0.0, -6.02], [-4.013, 0.0, -6.02], [0.0, 0.0, -6.02], [-16.053, 0.0, -6.02], [-12.04, 4.257, -4.013], [-8.027, 4.257, -4.013], [-4.013, 4.257, -4.013], [0.0, 4.257, -4.013], [-16.053, 4.257, -4.013], [-10.033, 2.838, -4.013], [-6.02, 2.838, -4.013], [-2.007, 2.838, -4.013], [-18.06, 2.838, -4.013], [-14.047, 2.838, -4.013], [-10.033, 1.419, -2.007], [-6.02, 1.419, -2.007], [-2.007, 1.419, -2.007], [-18.06, 1.419, -2.007], [-14.047, 1.419, -2.007], [-8.027, 0.0, -2.007], [-4.013, 0.0, -2.007], [0.0, 0.0, -2.007], [-16.053, 0.0, -2.007], [-12.04, 0.0, -2.007], [-8.027, 4.257, 0.0], [-4.013, 4.257, 0.0], [0.0, 4.257, 0.0], [-16.053, 4.257, 0.0], [-12.04, 4.257, 0.0], [-6.02, 2.838, 0.0], [-2.007, 2.838, 0.0], [-18.06, 2.838, 0.0], [-14.047, 2.838, 0.0], [-10.033, 2.838, 0.0], [-6.02, 1.419, 2.007], [-2.007, 1.419, 2.007], [-18.06, 1.419, 2.007], [-14.047, 1.419, 2.007], [-10.033, 1.419, 2.007], [-4.013, 0.0, 2.007], [0.0, 0.0, 2.007], [-16.053, 0.0, 2.007], [-12.04, 0.0, 2.007], [-8.027, 0.0, 2.007], [-4.013, 4.257, 4.013], [0.0, 4.257, 4.013], [-16.053, 4.257, 4.013], [-12.04, 4.257, 4.013], [-8.027, 4.257, 4.013], [-2.007, 2.838, 4.013], [-18.06, 2.838, 4.013], [-14.047, 2.838, 4.013], [-10.033, 2.838, 4.013], [-6.02, 2.838, 4.013], [-2.007, 1.419, 6.02], [-18.06, 1.419, 6.02], [-14.047, 1.419, 6.02], [-10.033, 1.419, 6.02], [-6.02, 1.419, 6.02], [0.0, 0.0, 6.02], [-16.053, 0.0, 6.02], [-12.04, 0.0, 6.02], [-8.027, 0.0, 6.02], [-4.013, 0.0, 6.02], [-14.042, 2.863, 7.985], [-16.051, 4.244, 7.989], [-12.04, 4.266, 8.035], [-10.03, 2.849, 7.999], [-8.035, 4.264, 8.017], [-6.028, 2.858, 8.014], [-4.0, 4.238, 8.03], [-0.018, 4.264, 8.059], [-18.074, 2.843, 8.046], [-2.001, 2.802, 8.078], [-16.034, 0.009, 9.955], [-14.04, 1.466, 9.978], [-10.052, 1.414, 9.972], [-12.053, 5.728, 10.019], [-6.052, 1.418, 9.992], [-8.024, 5.656, 10.034], [-20.029, 5.643, 10.119], [-4.082, 5.652, 10.041], [-18.023, 1.412, 10.06], [-2.034, 1.379, 10.141], [-10.194, 3.013, 11.793], [-13.901, 3.055, 11.863], [-16.05, 4.23, 11.912], [-8.043, 4.128, 11.975], [-19.812, 4.075, 12.092], [-2.087, 2.963, 12.107], [-6.088, 2.531, 12.179], [-4.287, 4.291, 12.114], [-12.028, 4.619, 12.205], [-17.787, 2.491, 12.276], [-5.535, 0.281, 13.964], [-16.217, 5.91, 13.974], [-13.635, 1.958, 14.218], [-10.138, 2.037, 14.209], [-3.193, 2.043, 14.413], [-8.672, 5.246, 14.304], [-19.216, 5.247, 14.413], [-0.201, 2.201, 14.593], [-11.938, 5.064, 15.313], [-17.253, 2.57, 16.028], [-2.081, 5.26, 16.161], [-7.086, 2.445, 15.982], [-6.832, 5.332, 16.428], [-11.953, 2.33, 16.264], [-17.207, 5.374, 16.442], [-14.913, 0.914, 16.424], [-9.628, 3.664, 16.409], [-4.581, 0.99, 16.614], [-19.804, 3.822, 16.683], [-1.994, 2.494, 16.74], [-14.6, 3.851, 16.905], [-4.576, 3.848, 17.248], [-9.61, 0.846, 17.275], [-19.681, 1.02, 17.508], [-11.304, 3.771, 18.622], [-6.268, 0.998, 18.82], [-1.248, 3.867, 19.033], [-16.337, 1.004, 18.766], [-12.949, 0.947, 18.518], [-7.938, 3.835, 18.719], [-2.968, 1.032, 18.943], [-18.066, 3.879, 18.85], [-14.672, 3.768, 20.144], [-9.597, 0.955, 20.184], [-4.59, 3.849, 20.379], [-19.715, 1.008, 20.446], [-12.148, 5.229, 20.821], [-7.127, 2.424, 21.013], [-2.121, 5.327, 21.184], [-17.162, 2.362, 21.012], [-12.143, 2.298, 20.884], [-7.137, 5.201, 21.054], [-2.117, 2.397, 21.247], [-17.169, 5.265, 21.059], [-14.614, 0.943, 21.624], [-9.673, 3.778, 21.689], [-4.666, 0.995, 21.884], [-19.659, 3.859, 21.93], [-13.014, 3.758, 23.038], [-7.992, 0.951, 23.249], [-2.96, 3.854, 23.446], [-17.994, 0.947, 23.306], [-11.294, 0.915, 23.126], [-6.323, 3.788, 23.349], [-1.312, 1.002, 23.548], [-16.265, 3.749, 23.221]]}}, {"contact_face": "(001)", "contact_strains_percent": [6.6, 3.1], "area_angstrom2": 113.9, "formula": "Ge130Sn72V32", "electron_barrier_eV": 0.63, "hole_barrier_eV": 0.03, "interface_energy_J_per_m2": 0.77, "k_mesh": [6, 2, 1], "largest_force_eV_per_angstrom": 0.08, "relaxation_settled": true, "thickest_mixed_layer_angstrom": 0.0, "contact_atoms": 104, "contact_atoms_over_3.6_angstrom_from_the_semiconductors": 86, "structure_from_the_learned_potential": {"lattice_angstrom": [[0.0, 5.676, 0.0], [-20.067, 0.0, 0.0], [-2.969, 0.542, 46.662]], "species": ["Sn", "Sn", "Sn", "Sn", "V", "V", "V", "V", "V", "V", "V", "V", "Sn", "Sn", "Sn", "Sn", "Sn", "Sn", "Sn", "Sn", "Sn", "Sn", "Sn", "Sn", "Ge", "Ge", "Ge", "Ge", "Ge", "Ge", "Ge", "Ge", "Ge", "Ge", "Ge", "Ge", "Ge", "Ge", "Ge", "Ge", "Ge", "Ge", "Ge", "Ge", "Ge", "Ge", "Ge", "Ge", "Ge", "Ge", "Ge", "Ge", "Ge", "Ge", "Ge", "Ge", "Ge", "Ge", "Ge", "Ge", "Ge", "Ge", "Ge", "Ge", "Ge", "Ge", "Ge", "Ge", "Ge", "Ge", "Ge", "Ge", "Ge", "Ge", "Ge", "Ge", "Ge", "Ge", "Ge", "Ge", "Ge", "Ge", "Ge", "Ge", "Ge", "Ge", "Ge", "Ge", "Ge", "Ge", "Ge", "Ge", "Ge", "Ge", "Ge", "Ge", "Ge", "Ge", "Ge", "Ge", "Ge", "Ge", "Ge", "Ge", "Ge", "Ge", "Ge", "Ge", "Ge", "Ge", "Ge", "Ge", "Ge", "Ge", "Ge", "Ge", "Ge", "Ge", "Ge", "Ge", "Ge", "Ge", "Ge", "Ge", "Ge", "Ge", "Ge", "Ge", "Ge", "Ge", "Ge", "Ge", "Ge", "Ge", "Ge", "Ge", "Ge", "Ge", "Ge", "Ge", "Ge", "Ge", "Ge", "Ge", "Ge", "Ge", "Ge", "Ge", "Ge", "Ge", "Ge", "Ge", "Ge", "Ge", "Sn", "Sn", "Sn", "Sn", "Sn", "Sn", "Sn", "Sn", "Sn", "Sn", "Sn", "Sn", "V", "V", "V", "V", "V", "V", "V", "V", "Sn", "Sn", "Sn", "Sn", "Sn", "Sn", "Sn", "Sn", "Sn", "Sn", "Sn", "Sn", "Sn", "Sn", "Sn", "Sn", "V", "V", "V", "V", "V", "V", "V", "V", "Sn", "Sn", "Sn", "Sn", "Sn", "Sn", "Sn", "Sn", "Sn", "Sn", "Sn", "Sn", "Sn", "Sn", "Sn", "Sn", "V", "V", "V", "V", "V", "V", "V", "V", "Sn", "Sn", "Sn", "Sn", "Sn", "Sn", "Sn", "Sn", "Sn", "Sn", "Sn", "Sn"], "cartesian_positions_angstrom": [[-6.454, 0.445, -17.498], [-16.491, 0.539, -17.328], [-1.458, 3.258, -17.254], [-11.499, 3.298, -17.137], [-4.078, 4.59, -16.741], [-6.346, 3.308, -16.642], [-8.962, 1.784, -16.54], [-19.202, 1.756, -16.496], [-14.105, 4.724, -16.44], [-16.445, 3.389, -16.454], [-1.381, 0.444, -16.51], [-11.288, 0.52, -16.393], [-18.98, 4.63, -16.028], [-3.958, 1.838, -16.12], [-8.889, 4.604, -16.049], [-14.018, 1.98, -15.754], [-5.83, 4.894, -14.533], [-17.383, 1.855, -14.338], [-6.969, 1.831, -14.422], [-2.849, 5.135, -14.415], [-15.879, 5.015, -14.289], [-12.593, 5.26, -14.21], [-10.045, 1.412, -14.113], [-0.381, 1.095, -13.97], [-8.254, 4.56, -12.311], [-14.045, 2.448, -12.233], [-1.753, 2.799, -12.214], [-19.984, 4.522, -12.165], [-3.948, 4.149, -12.142], [-6.263, 2.984, -12.099], [-18.015, 2.959, -11.992], [-10.07, 2.9, -11.936], [-12.218, 4.066, -11.905], [-15.871, 4.088, -11.837], [-3.98, 0.044, -10.172], [-1.944, 1.48, -10.1], [-6.059, 1.434, -10.135], [-8.064, 5.664, -10.099], [-18.058, 1.431, -10.05], [-14.033, 1.401, -10.014], [-20.049, 0.012, -10.01], [-16.022, 5.686, -9.996], [-10.059, 1.398, -9.995], [-12.07, 5.635, -10.001], [-4.02, 4.306, -8.096], [-6.006, 2.821, -8.071], [-2.024, 2.849, -8.047], [-8.013, 4.261, -8.058], [-18.056, 2.829, -8.027], [-14.047, 2.837, -8.023], [-10.026, 2.835, -8.013], [-0.0, 4.249, -8.025], [-16.058, 4.258, -8.011], [-12.034, 4.24, -8.0], [-14.047, 1.419, -6.02], [-10.033, 1.419, -6.02], [-6.02, 1.419, -6.02], [-2.007, 1.419, -6.02], [-18.06, 1.419, -6.02], [-12.04, 0.0, -6.02], [-8.027, 0.0, -6.02], [-4.013, 0.0, -6.02], [0.0, 0.0, -6.02], [-16.053, 0.0, -6.02], [-12.04, 4.257, -4.013], [-8.027, 4.257, -4.013], [-4.013, 4.257, -4.013], [0.0, 4.257, -4.013], [-16.053, 4.257, -4.013], [-10.033, 2.838, -4.013], [-6.02, 2.838, -4.013], [-2.007, 2.838, -4.013], [-18.06, 2.838, -4.013], [-14.047, 2.838, -4.013], [-10.033, 1.419, -2.007], [-6.02, 1.419, -2.007], [-2.007, 1.419, -2.007], [-18.06, 1.419, -2.007], [-14.047, 1.419, -2.007], [-8.027, 0.0, -2.007], [-4.013, 0.0, -2.007], [0.0, 0.0, -2.007], [-16.053, 0.0, -2.007], [-12.04, 0.0, -2.007], [-8.027, 4.257, 0.0], [-4.013, 4.257, 0.0], [0.0, 4.257, 0.0], [-16.053, 4.257, 0.0], [-12.04, 4.257, 0.0], [-6.02, 2.838, 0.0], [-2.007, 2.838, 0.0], [-18.06, 2.838, 0.0], [-14.047, 2.838, 0.0], [-10.033, 2.838, 0.0], [-6.02, 1.419, 2.007], [-2.007, 1.419, 2.007], [-18.06, 1.419, 2.007], [-14.047, 1.419, 2.007], [-10.033, 1.419, 2.007], [-4.013, 0.0, 2.007], [0.0, 0.0, 2.007], [-16.053, 0.0, 2.007], [-12.04, 0.0, 2.007], [-8.027, 0.0, 2.007], [-4.013, 4.257, 4.013], [0.0, 4.257, 4.013], [-16.053, 4.257, 4.013], [-12.04, 4.257, 4.013], [-8.027, 4.257, 4.013], [-2.007, 2.838, 4.013], [-18.06, 2.838, 4.013], [-14.047, 2.838, 4.013], [-10.033, 2.838, 4.013], [-6.02, 2.838, 4.013], [-2.007, 1.419, 6.02], [-18.06, 1.419, 6.02], [-14.047, 1.419, 6.02], [-10.033, 1.419, 6.02], [-6.02, 1.419, 6.02], [0.0, 0.0, 6.02], [-16.053, 0.0, 6.02], [-12.04, 0.0, 6.02], [-8.027, 0.0, 6.02], [-4.013, 0.0, 6.02], [-10.036, 2.854, 7.998], [-8.024, 4.251, 8.002], [-12.042, 4.263, 8.027], [-14.053, 2.842, 8.01], [-16.052, 4.267, 8.029], [-18.063, 2.848, 8.026], [-0.021, 4.246, 8.051], [-3.999, 4.273, 8.072], [-6.006, 2.834, 8.057], [-2.016, 2.783, 8.1], [-10.062, 1.467, 10.003], [-8.062, 0.01, 9.975], [-12.03, 5.706, 10.019], [-14.019, 1.418, 9.997], [-18.044, 1.412, 10.016], [-16.052, 5.67, 10.05], [-20.003, 5.613, 10.106], [-4.064, 5.648, 10.143], [-6.073, 1.419, 10.091], [-1.978, 1.364, 10.178], [-13.868, 3.017, 11.837], [-10.21, 3.049, 11.902], [-8.072, 4.222, 11.939], [-16.006, 4.149, 11.999], [-4.271, 4.074, 12.101], [-1.937, 2.938, 12.147], [-17.967, 2.577, 12.173], [-19.805, 4.299, 12.227], [-12.042, 4.654, 12.234], [-6.309, 2.516, 12.305], [-18.4, 0.323, 13.984], [-7.894, 5.867, 14.016], [-10.558, 1.861, 14.205], [-13.849, 2.094, 14.289], [-0.771, 1.974, 14.416], [-15.344, 5.252, 14.345], [-4.886, 5.286, 14.407], [-3.74, 2.216, 14.524], [-11.973, 5.14, 15.709], [-6.813, 2.552, 16.029], [-1.881, 5.288, 16.119], [-16.92, 2.484, 16.05], [-9.202, 0.938, 16.351], [-19.372, 0.999, 16.529], [-14.395, 3.723, 16.458], [-17.148, 5.364, 16.517], [-12.074, 2.402, 16.426], [-6.89, 5.37, 16.495], [-4.255, 3.815, 16.628], [-1.996, 2.534, 16.738], [-9.441, 3.843, 17.074], [-19.459, 3.864, 17.272], [-14.436, 0.9, 17.344], [-4.383, 1.011, 17.482], [-6.074, 3.918, 18.807], [-1.013, 1.093, 18.876], [-16.108, 3.918, 18.773], [-11.053, 1.014, 18.627], [-2.719, 3.898, 18.986], [-17.796, 1.035, 18.882], [-12.781, 3.853, 18.757], [-7.763, 1.019, 18.803], [-9.438, 3.818, 20.214], [-4.393, 1.015, 20.456], [-19.425, 3.848, 20.367], [-14.445, 0.98, 20.345], [-6.867, 2.478, 21.007], [-1.801, 5.338, 21.108], [-16.853, 2.488, 21.045], [-11.867, 5.313, 20.932], [-4.504, 3.832, 21.154], [-19.514, 0.982, 21.17], [-14.536, 3.796, 21.099], [-9.541, 0.961, 21.023], [-6.994, 5.272, 21.761], [-1.886, 2.468, 21.857], [-16.962, 5.284, 21.839], [-11.957, 2.444, 21.71], [-8.612, 2.418, 23.24], [-3.545, 5.252, 23.36], [-18.563, 2.43, 23.368], [-13.593, 5.228, 23.314], [-5.248, 2.431, 23.331], [-0.19, 5.246, 23.38], [-15.291, 2.411, 23.36], [-10.314, 5.23, 23.244], [-6.935, 5.202, 24.808], [-1.917, 2.399, 24.901], [-16.953, 5.235, 24.933], [-12.014, 2.395, 24.811], [-4.476, 1.005, 25.532], [-19.507, 3.859, 25.601], [-14.52, 1.02, 25.581], [-9.541, 3.833, 25.456], [-6.872, 2.333, 25.553], [-1.823, 5.199, 25.657], [-16.875, 2.374, 25.705], [-11.903, 5.195, 25.594], [-9.447, 0.981, 26.171], [-4.413, 3.825, 26.326], [-19.448, 1.01, 26.333], [-14.442, 3.851, 26.389], [-6.071, 0.896, 27.789], [-1.068, 3.759, 27.907], [-16.068, 0.989, 27.991], [-11.108, 3.766, 27.806], [-2.763, 0.956, 27.815], [-17.784, 3.825, 27.901], [-12.789, 0.985, 27.814], [-7.784, 3.765, 27.668]]}, "structure_relaxed_in_r2scan": {"lattice_angstrom": [[0.0, 5.676, 0.0], [-20.067, 0.0, 0.0], [-2.96, 0.53, 46.58]], "species": ["Sn", "Sn", "Sn", "Sn", "V", "V", "V", "V", "V", "V", "V", "V", "Sn", "Sn", "Sn", "Sn", "Sn", "Sn", "Sn", "Sn", "Sn", "Sn", "Sn", "Sn", "Ge", "Ge", "Ge", "Ge", "Ge", "Ge", "Ge", "Ge", "Ge", "Ge", "Ge", "Ge", "Ge", "Ge", "Ge", "Ge", "Ge", "Ge", "Ge", "Ge", "Ge", "Ge", "Ge", "Ge", "Ge", "Ge", "Ge", "Ge", "Ge", "Ge", "Ge", "Ge", "Ge", "Ge", "Ge", "Ge", "Ge", "Ge", "Ge", "Ge", "Ge", "Ge", "Ge", "Ge", "Ge", "Ge", "Ge", "Ge", "Ge", "Ge", "Ge", "Ge", "Ge", "Ge", "Ge", "Ge", "Ge", "Ge", "Ge", "Ge", "Ge", "Ge", "Ge", "Ge", "Ge", "Ge", "Ge", "Ge", "Ge", "Ge", "Ge", "Ge", "Ge", "Ge", "Ge", "Ge", "Ge", "Ge", "Ge", "Ge", "Ge", "Ge", "Ge", "Ge", "Ge", "Ge", "Ge", "Ge", "Ge", "Ge", "Ge", "Ge", "Ge", "Ge", "Ge", "Ge", "Ge", "Ge", "Ge", "Ge", "Ge", "Ge", "Ge", "Ge", "Ge", "Ge", "Ge", "Ge", "Ge", "Ge", "Ge", "Ge", "Ge", "Ge", "Ge", "Ge", "Ge", "Ge", "Ge", "Ge", "Ge", "Ge", "Ge", "Ge", "Ge", "Ge", "Ge", "Ge", "Ge", "Ge", "Sn", "Sn", "Sn", "Sn", "Sn", "Sn", "Sn", "Sn", "Sn", "Sn", "Sn", "Sn", "V", "V", "V", "V", "V", "V", "V", "V", "Sn", "Sn", "Sn", "Sn", "Sn", "Sn", "Sn", "Sn", "Sn", "Sn", "Sn", "Sn", "Sn", "Sn", "Sn", "Sn", "V", "V", "V", "V", "V", "V", "V", "V", "Sn", "Sn", "Sn", "Sn", "Sn", "Sn", "Sn", "Sn", "Sn", "Sn", "Sn", "Sn", "Sn", "Sn", "Sn", "Sn", "V", "V", "V", "V", "V", "V", "V", "V", "Sn", "Sn", "Sn", "Sn", "Sn", "Sn", "Sn", "Sn", "Sn", "Sn", "Sn", "Sn"], "cartesian_positions_angstrom": [[-6.484, 0.424, -17.486], [-16.485, 0.586, -17.291], [-1.477, 3.279, -17.147], [-11.54, 3.322, -17.104], [-4.086, 4.606, -16.723], [-6.386, 3.3, -16.64], [-8.95, 1.818, -16.51], [-19.26, 1.801, -16.437], [-14.1, 4.8, -16.352], [-16.473, 3.44, -16.404], [-1.469, 0.471, -16.494], [-11.3, 0.568, -16.408], [-18.974, 4.699, -15.958], [-4.004, 1.855, -16.104], [-8.942, 4.617, -15.972], [-14.096, 2.047, -15.47], [-5.913, 4.902, -14.572], [-17.405, 1.849, -14.311], [-6.982, 1.856, -14.384], [-2.894, 5.101, -14.371], [-15.927, 5.05, -14.236], [-12.504, 5.193, -14.198], [-10.089, 1.467, -14.09], [-0.482, 1.121, -13.908], [-8.237, 4.6, -12.294], [-14.042, 2.456, -12.224], [-1.732, 2.803, -12.093], [-19.999, 4.556, -12.157], [-3.942, 4.099, -12.095], [-6.277, 2.978, -12.059], [-18.036, 2.973, -11.979], [-10.038, 2.926, -11.887], [-12.21, 4.066, -11.848], [-15.873, 4.077, -11.81], [-3.979, 0.024, -10.138], [-1.939, 1.439, -10.032], [-6.048, 1.43, -10.097], [-8.056, 5.673, -10.069], [-18.06, 1.441, -10.036], [-14.041, 1.39, -10.013], [-20.031, 0.004, -9.981], [-16.03, 5.682, -9.984], [-10.055, 1.4, -9.973], [-12.064, 5.647, -9.968], [-4.02, 4.291, -8.073], [-6.005, 2.831, -8.053], [-2.022, 2.855, -8.025], [-8.018, 4.255, -8.048], [-18.045, 2.83, -8.016], [-14.05, 2.839, -8.028], [-10.033, 2.842, -7.999], [0.011, 4.233, -8.012], [-16.059, 4.255, -8.002], [-12.04, 4.233, -7.986], [-14.047, 1.419, -6.02], [-10.033, 1.419, -6.02], [-6.02, 1.419, -6.02], [-2.007, 1.419, -6.02], [-18.06, 1.419, -6.02], [-12.04, 0.0, -6.02], [-8.027, 0.0, -6.02], [-4.013, 0.0, -6.02], [0.0, 0.0, -6.02], [-16.053, 0.0, -6.02], [-12.04, 4.257, -4.013], [-8.027, 4.257, -4.013], [-4.013, 4.257, -4.013], [0.0, 4.257, -4.013], [-16.053, 4.257, -4.013], [-10.033, 2.838, -4.013], [-6.02, 2.838, -4.013], [-2.007, 2.838, -4.013], [-18.06, 2.838, -4.013], [-14.047, 2.838, -4.013], [-10.033, 1.419, -2.007], [-6.02, 1.419, -2.007], [-2.007, 1.419, -2.007], [-18.06, 1.419, -2.007], [-14.047, 1.419, -2.007], [-8.027, 0.0, -2.007], [-4.013, 0.0, -2.007], [0.0, 0.0, -2.007], [-16.053, 0.0, -2.007], [-12.04, 0.0, -2.007], [-8.027, 4.257, 0.0], [-4.013, 4.257, 0.0], [0.0, 4.257, 0.0], [-16.053, 4.257, 0.0], [-12.04, 4.257, 0.0], [-6.02, 2.838, 0.0], [-2.007, 2.838, 0.0], [-18.06, 2.838, 0.0], [-14.047, 2.838, 0.0], [-10.033, 2.838, 0.0], [-6.02, 1.419, 2.007], [-2.007, 1.419, 2.007], [-18.06, 1.419, 2.007], [-14.047, 1.419, 2.007], [-10.033, 1.419, 2.007], [-4.013, 0.0, 2.007], [0.0, 0.0, 2.007], [-16.053, 0.0, 2.007], [-12.04, 0.0, 2.007], [-8.027, 0.0, 2.007], [-4.013, 4.257, 4.013], [0.0, 4.257, 4.013], [-16.053, 4.257, 4.013], [-12.04, 4.257, 4.013], [-8.027, 4.257, 4.013], [-2.007, 2.838, 4.013], [-18.06, 2.838, 4.013], [-14.047, 2.838, 4.013], [-10.033, 2.838, 4.013], [-6.02, 2.838, 4.013], [-2.007, 1.419, 6.02], [-18.06, 1.419, 6.02], [-14.047, 1.419, 6.02], [-10.033, 1.419, 6.02], [-6.02, 1.419, 6.02], [0.0, 0.0, 6.02], [-16.053, 0.0, 6.02], [-12.04, 0.0, 6.02], [-8.027, 0.0, 6.02], [-4.013, 0.0, 6.02], [-10.032, 2.861, 7.988], [-8.025, 4.25, 7.994], [-12.039, 4.262, 8.036], [-14.048, 2.843, 8.003], [-16.037, 4.266, 8.018], [-18.047, 2.86, 8.014], [-0.014, 4.239, 8.029], [-3.994, 4.262, 8.054], [-6.007, 2.841, 8.048], [-2.011, 2.798, 8.078], [-10.042, 1.46, 9.978], [-8.042, 0.013, 9.965], [-12.025, 5.722, 10.021], [-14.022, 1.418, 9.987], [-18.02, 1.418, 9.988], [-16.05, 5.656, 10.04], [-19.992, 5.653, 10.04], [-4.044, 5.653, 10.103], [-6.049, 1.418, 10.066], [-1.971, 1.384, 10.145], [-13.869, 3.02, 11.813], [-10.187, 3.046, 11.859], [-8.025, 4.201, 11.902], [-16.024, 4.136, 11.993], [-4.264, 4.095, 12.069], [-1.922, 2.981, 12.104], [-17.983, 2.543, 12.165], [-19.782, 4.3, 12.114], [-12.038, 4.633, 12.218], [-6.261, 2.49, 12.289], [-18.509, 0.302, 13.937], [-7.925, 5.802, 14.016], [-10.451, 1.944, 14.218], [-13.915, 2.068, 14.244], [-0.812, 2.034, 14.386], [-15.386, 5.266, 14.328], [-4.893, 5.257, 14.387], [-3.817, 2.206, 14.574], [-12.088, 5.075, 15.367], [-6.852, 2.529, 16.002], [-1.924, 5.266, 16.127], [-16.927, 2.422, 16.001], [-9.191, 0.892, 16.383], [-19.47, 0.982, 16.532], [-14.44, 3.689, 16.418], [-17.207, 5.325, 16.483], [-12.088, 2.348, 16.338], [-6.878, 5.328, 16.492], [-4.296, 3.819, 16.637], [-2.002, 2.501, 16.735], [-9.486, 3.832, 17.022], [-19.481, 3.847, 17.216], [-14.431, 0.874, 17.321], [-4.404, 1.02, 17.476], [-6.093, 3.865, 18.822], [-1.038, 1.042, 18.899], [-16.134, 3.844, 18.757], [-11.075, 0.94, 18.566], [-2.701, 3.857, 18.98], [-17.807, 1.005, 18.822], [-12.777, 3.835, 18.658], [-7.744, 0.989, 18.77], [-9.438, 3.831, 20.127], [-4.403, 1.018, 20.434], [-19.47, 3.837, 20.347], [-14.487, 0.988, 20.248], [-6.954, 2.419, 21.003], [-1.874, 5.274, 21.137], [-16.945, 2.426, 21.049], [-11.941, 5.252, 20.893], [-4.428, 3.851, 21.142], [-19.436, 1.008, 21.171], [-14.46, 3.83, 21.063], [-9.48, 0.986, 20.978], [-6.993, 5.254, 21.684], [-1.876, 2.436, 21.832], [-16.944, 5.263, 21.669], [-11.942, 2.411, 21.474], [-8.699, 2.411, 23.191], [-3.607, 5.258, 23.356], [-18.601, 2.439, 23.367], [-13.641, 5.232, 23.273], [-5.246, 2.44, 23.306], [-0.169, 5.249, 23.37], [-15.275, 2.413, 23.314], [-10.32, 5.237, 23.183], [-6.913, 5.216, 24.789], [-1.904, 2.417, 24.937], [-16.951, 5.277, 25.066], [-12.013, 2.408, 24.913], [-4.435, 0.997, 25.52], [-19.445, 3.852, 25.587], [-14.47, 1.009, 25.515], [-9.508, 3.815, 25.389], [-6.935, 2.37, 25.47], [-1.89, 5.249, 25.607], [-16.926, 2.44, 25.667], [-11.972, 5.24, 25.528], [-9.44, 0.958, 26.129], [-4.427, 3.823, 26.302], [-19.489, 1.025, 26.363], [-14.458, 3.854, 26.401], [-6.102, 0.924, 27.726], [-1.083, 3.824, 27.871], [-16.083, 1.069, 27.966], [-11.13, 3.812, 27.748], [-2.754, 0.993, 27.812], [-17.767, 3.868, 27.917], [-12.788, 0.994, 27.786], [-7.776, 3.777, 27.607]]}}, {"contact_face": "(011)", "contact_strains_percent": [3.1, -3.9], "area_angstrom2": 113.9, "formula": "Ge129Sn48V20", "electron_barrier_eV": 0.62, "hole_barrier_eV": 0.03, "interface_energy_J_per_m2": 0.92, "k_mesh": [6, 2, 1], "largest_force_eV_per_angstrom": 0.111, "relaxation_settled": true, "thickest_mixed_layer_angstrom": 0.0, "contact_atoms": 68, "contact_atoms_over_3.6_angstrom_from_the_semiconductors": 48, "structure_from_the_learned_potential": {"lattice_angstrom": [[0.0, 5.676, 0.0], [-20.067, 0.0, 0.0], [-3.754, 2.751, 39.016]], "species": ["Sn", "Sn", "Sn", "Sn", "V", "V", "V", "V", "Sn", "Sn", "Sn", "Sn", "Sn", "Sn", "Sn", "Sn", "V", "V", "V", "Sn", "Sn", "Sn", "Sn", "Ge", "Ge", "Ge", "Ge", "Ge", "Ge", "Ge", "Ge", "Ge", "Ge", "Ge", "Ge", "Ge", "Ge", "Ge", "Ge", "Ge", "Ge", "Ge", "Ge", "Ge", "Ge", "Ge", "Ge", "Ge", "Ge", "Ge", "Ge", "Ge", "Ge", "Ge", "Ge", "Ge", "Ge", "Ge", "Ge", "Ge", "Ge", "Ge", "Ge", "Ge", "Ge", "Ge", "Ge", "Ge", "Ge", "Ge", "Ge", "Ge", "Ge", "Ge", "Ge", "Ge", "Ge", "Ge", "Ge", "Ge", "Ge", "Ge", "Ge", "Ge", "Ge", "Ge", "Ge", "Ge", "Ge", "Ge", "Ge", "Ge", "Ge", "Ge", "Ge", "Ge", "Ge", "Ge", "Ge", "Ge", "Ge", "Ge", "Ge", "Ge", "Ge", "Ge", "Ge", "Ge", "Ge", "Ge", "Ge", "Ge", "Ge", "Ge", "Ge", "Ge", "Ge", "Ge", "Ge", "Ge", "Ge", "Ge", "Ge", "Ge", "Ge", "Ge", "Ge", "Ge", "Ge", "Ge", "Ge", "Ge", "Ge", "Ge", "Ge", "Ge", "Ge", "Ge", "Ge", "Ge", "Ge", "Ge", "Ge", "Ge", "Ge", "Ge", "Ge", "Ge", "Ge", "Ge", "Ge", "Ge", "Sn", "Sn", "Sn", "Sn", "V", "Sn", "Sn", "Sn", "Sn", "Sn", "Sn", "Sn", "Sn", "V", "V", "V", "V", "Sn", "Sn", "Sn", "Sn", "Sn", "Sn", "Sn", "Sn", "V", "V", "V", "V", "Sn", "Sn", "Sn", "Sn", "Sn", "Sn", "Sn", "Sn", "V", "V", "V", "V", "Sn", "Sn", "Sn", "Sn"], "cartesian_positions_angstrom": [[-12.487, 2.67, -16.657], [-7.446, 4.133, -16.564], [-2.412, 2.738, -16.549], [-17.527, 4.05, -16.617], [-18.235, 1.163, -16.423], [-3.141, -0.051, -16.343], [-8.176, 1.249, -16.318], [-13.235, 5.536, -16.342], [-0.444, 5.511, -15.987], [-5.375, 1.404, -15.878], [-15.56, 1.267, -15.928], [-10.46, 5.47, -15.833], [-14.911, 3.998, -14.762], [-19.72, 2.723, -14.71], [-9.746, 2.622, -14.598], [-4.643, 4.244, -14.536], [-12.095, 3.944, -14.185], [-6.908, 2.848, -14.109], [-1.908, 4.113, -14.041], [-12.823, 1.122, -13.933], [-7.418, 0.136, -13.882], [-2.29, 1.234, -13.762], [-17.973, 0.437, -13.687], [-20.044, 4.64, -12.392], [-16.204, 4.283, -12.249], [-5.557, 2.485, -12.114], [-18.188, 2.804, -12.108], [-14.03, 2.909, -12.114], [-10.166, 3.022, -11.968], [-7.908, 4.004, -11.962], [-12.131, 4.568, -11.87], [-3.16, 3.511, -11.842], [-2.159, 1.594, -10.194], [-0.104, 0.125, -10.17], [-16.104, 0.024, -10.138], [-3.847, 5.436, -10.128], [-9.996, 1.388, -10.09], [-5.858, 1.219, -10.04], [-7.937, 5.607, -10.069], [-18.125, 1.479, -10.029], [-14.099, 1.498, -10.038], [-12.082, 0.128, -9.838], [-0.061, 4.33, -8.111], [-5.948, 2.769, -8.073], [-16.092, 4.314, -8.067], [-9.989, 2.814, -8.056], [-2.002, 2.801, -8.038], [-18.106, 2.891, -8.026], [-7.97, 4.22, -8.03], [-14.104, 2.872, -8.012], [-3.965, 4.235, -8.002], [-12.036, 4.215, -7.984], [-14.047, 1.419, -6.02], [-10.033, 1.419, -6.02], [-6.02, 1.419, -6.02], [-2.007, 1.419, -6.02], [-18.06, 1.419, -6.02], [-12.04, 0.0, -6.02], [-8.027, 0.0, -6.02], [-4.013, 0.0, -6.02], [0.0, 0.0, -6.02], [-16.053, 0.0, -6.02], [-12.04, 4.257, -4.013], [-8.027, 4.257, -4.013], [-4.013, 4.257, -4.013], [0.0, 4.257, -4.013], [-16.053, 4.257, -4.013], [-10.033, 2.838, -4.013], [-6.02, 2.838, -4.013], [-2.007, 2.838, -4.013], [-18.06, 2.838, -4.013], [-14.047, 2.838, -4.013], [-10.033, 1.419, -2.007], [-6.02, 1.419, -2.007], [-2.007, 1.419, -2.007], [-18.06, 1.419, -2.007], [-14.047, 1.419, -2.007], [-8.027, 0.0, -2.007], [-4.013, 0.0, -2.007], [0.0, 0.0, -2.007], [-16.053, 0.0, -2.007], [-12.04, 0.0, -2.007], [-8.027, 4.257, 0.0], [-4.013, 4.257, 0.0], [0.0, 4.257, 0.0], [-16.053, 4.257, 0.0], [-12.04, 4.257, 0.0], [-6.02, 2.838, 0.0], [-2.007, 2.838, 0.0], [-18.06, 2.838, 0.0], [-14.047, 2.838, 0.0], [-10.033, 2.838, 0.0], [-6.02, 1.419, 2.007], [-2.007, 1.419, 2.007], [-18.06, 1.419, 2.007], [-14.047, 1.419, 2.007], [-10.033, 1.419, 2.007], [-4.013, 0.0, 2.007], [0.0, 0.0, 2.007], [-16.053, 0.0, 2.007], [-12.04, 0.0, 2.007], [-8.027, 0.0, 2.007], [-4.013, 4.257, 4.013], [0.0, 4.257, 4.013], [-16.053, 4.257, 4.013], [-12.04, 4.257, 4.013], [-8.027, 4.257, 4.013], [-2.007, 2.838, 4.013], [-18.06, 2.838, 4.013], [-14.047, 2.838, 4.013], [-10.033, 2.838, 4.013], [-6.02, 2.838, 4.013], [-2.007, 1.419, 6.02], [-18.06, 1.419, 6.02], [-14.047, 1.419, 6.02], [-10.033, 1.419, 6.02], [-6.02, 1.419, 6.02], [0.0, 0.0, 6.02], [-16.053, 0.0, 6.02], [-12.04, 0.0, 6.02], [-8.027, 0.0, 6.02], [-4.013, 0.0, 6.02], [-20.045, 4.242, 7.991], [-2.019, 2.861, 8.002], [-16.049, 4.262, 8.018], [-6.032, 2.821, 8.041], [-14.025, 2.851, 8.037], [-4.03, 4.265, 8.055], [-18.048, 2.828, 8.043], [-10.053, 2.824, 8.043], [-8.045, 4.25, 8.071], [-12.038, 4.291, 8.074], [-20.058, 0.022, 9.944], [-1.986, 1.409, 9.96], [-16.043, 0.062, 9.974], [-6.05, 1.318, 10.013], [-10.037, 1.414, 10.065], [-14.04, 1.462, 10.071], [-3.967, 5.63, 10.119], [-18.057, 1.487, 10.118], [-8.075, 5.596, 10.154], [-12.059, 5.642, 10.168], [-0.118, 4.316, 11.949], [-5.998, 2.784, 11.967], [-16.018, 4.487, 12.049], [-18.068, 3.103, 12.079], [-3.887, 4.062, 12.103], [-1.847, 2.54, 12.11], [-10.008, 2.705, 12.173], [-14.24, 2.756, 12.203], [-12.027, 4.165, 12.268], [-8.17, 4.541, 12.462], [-10.25, 0.394, 13.753], [-0.698, 0.501, 13.809], [-15.405, 0.78, 13.907], [-5.477, 1.0, 13.966], [-6.118, 3.973, 14.098], [-18.103, 2.331, 14.623], [-3.205, 4.224, 14.741], [-8.331, 2.605, 14.828], [-13.151, 3.999, 14.861], [-12.482, 1.266, 15.99], [-17.528, 5.192, 15.917], [-7.555, 5.416, 16.037], [-2.574, 1.438, 15.985], [-19.85, 1.058, 16.352], [-9.819, 1.092, 16.488], [-14.771, -0.131, 16.452], [-4.862, -0.109, 16.458], [-0.438, 3.94, 16.517], [-10.549, 3.981, 16.659], [-15.545, 2.678, 16.653], [-5.62, 2.688, 16.648], [-3.23, 4.026, 18.122], [-13.254, 3.989, 18.235], [-18.252, 2.611, 18.126], [-8.23, 2.652, 18.225], [-13.992, 1.116, 18.451], [-3.987, 1.156, 18.395], [-8.996, 5.524, 18.483], [-19.013, 5.496, 18.366], [-11.275, 1.221, 18.91], [-1.243, 1.184, 18.808], [-6.256, 5.441, 18.888], [-16.29, 5.411, 18.836], [-10.52, 4.069, 20.265], [-0.481, 4.028, 20.142], [-5.514, 2.606, 20.21], [-15.534, 2.569, 20.241], [-2.771, 2.678, 20.595], [-12.807, 2.673, 20.718], [-7.784, 4.001, 20.69], [-17.831, 3.935, 20.622], [-13.559, 5.479, 20.964], [-3.543, 5.488, 20.879], [-18.571, 1.132, 20.879], [-8.524, 1.191, 20.984]]}, "structure_relaxed_in_r2scan": {"lattice_angstrom": [[0.0, 5.676, 0.0], [-20.067, 0.0, 0.0], [-3.784, 2.856, 38.876]], "species": ["Sn", "Sn", "Sn", "Sn", "V", "V", "V", "V", "Sn", "Sn", "Sn", "Sn", "Sn", "Sn", "Sn", "Sn", "V", "V", "V", "Sn", "Sn", "Sn", "Sn", "Ge", "Ge", "Ge", "Ge", "Ge", "Ge", "Ge", "Ge", "Ge", "Ge", "Ge", "Ge", "Ge", "Ge", "Ge", "Ge", "Ge", "Ge", "Ge", "Ge", "Ge", "Ge", "Ge", "Ge", "Ge", "Ge", "Ge", "Ge", "Ge", "Ge", "Ge", "Ge", "Ge", "Ge", "Ge", "Ge", "Ge", "Ge", "Ge", "Ge", "Ge", "Ge", "Ge", "Ge", "Ge", "Ge", "Ge", "Ge", "Ge", "Ge", "Ge", "Ge", "Ge", "Ge", "Ge", "Ge", "Ge", "Ge", "Ge", "Ge", "Ge", "Ge", "Ge", "Ge", "Ge", "Ge", "Ge", "Ge", "Ge", "Ge", "Ge", "Ge", "Ge", "Ge", "Ge", "Ge", "Ge", "Ge", "Ge", "Ge", "Ge", "Ge", "Ge", "Ge", "Ge", "Ge", "Ge", "Ge", "Ge", "Ge", "Ge", "Ge", "Ge", "Ge", "Ge", "Ge", "Ge", "Ge", "Ge", "Ge", "Ge", "Ge", "Ge", "Ge", "Ge", "Ge", "Ge", "Ge", "Ge", "Ge", "Ge", "Ge", "Ge", "Ge", "Ge", "Ge", "Ge", "Ge", "Ge", "Ge", "Ge", "Ge", "Ge", "Ge", "Ge", "Ge", "Ge", "Ge", "Ge", "Sn", "Sn", "Sn", "Sn", "V", "Sn", "Sn", "Sn", "Sn", "Sn", "Sn", "Sn", "Sn", "V", "V", "V", "V", "Sn", "Sn", "Sn", "Sn", "Sn", "Sn", "Sn", "Sn", "V", "V", "V", "V", "Sn", "Sn", "Sn", "Sn", "Sn", "Sn", "Sn", "Sn", "V", "V", "V", "V", "Sn", "Sn", "Sn", "Sn"], "cartesian_positions_angstrom": [[-12.561, 2.437, -16.648], [-7.467, 3.994, -16.5], [-2.383, 2.594, -16.546], [-17.575, 3.909, -16.592], [-18.196, 1.028, -16.373], [-3.07, -0.257, -16.147], [-8.175, 1.131, -16.161], [-13.229, 5.287, -16.192], [-0.38, 5.416, -15.931], [-5.35, 1.189, -15.799], [-15.551, 1.036, -15.896], [-10.447, 5.321, -15.793], [-15.017, 3.741, -14.788], [-19.73, 2.644, -14.725], [-9.856, 2.458, -14.559], [-4.723, 4.031, -14.523], [-12.155, 3.833, -14.264], [-6.983, 2.612, -14.149], [-1.984, 4.034, -14.064], [-12.835, 1.031, -13.895], [-7.513, -0.075, -13.81], [-2.336, 1.215, -13.795], [-18.009, 0.397, -13.622], [-20.074, 4.608, -12.38], [-16.216, 4.272, -12.261], [-5.603, 2.459, -12.049], [-18.206, 2.793, -12.098], [-13.951, 2.904, -12.118], [-9.95, 2.964, -11.926], [-7.716, 3.95, -11.748], [-11.959, 4.504, -11.919], [-3.233, 3.582, -11.756], [-2.182, 1.637, -10.174], [-0.123, 0.128, -10.168], [-16.101, 0.018, -10.147], [-3.841, 5.468, -10.081], [-9.972, 1.37, -10.037], [-5.869, 1.225, -9.974], [-7.923, 5.624, -9.963], [-18.134, 1.457, -10.028], [-14.07, 1.467, -10.049], [-12.053, 0.088, -9.886], [-0.063, 4.333, -8.106], [-5.941, 2.791, -8.043], [-16.078, 4.31, -8.07], [-10.002, 2.819, -8.034], [-2.0, 2.815, -8.017], [-18.096, 2.89, -8.035], [-7.981, 4.196, -7.986], [-14.095, 2.865, -8.026], [-3.96, 4.242, -7.977], [-12.04, 4.215, -7.992], [-14.047, 1.419, -6.02], [-10.033, 1.419, -6.02], [-6.02, 1.419, -6.02], [-2.007, 1.419, -6.02], [-18.06, 1.419, -6.02], [-12.04, 0.0, -6.02], [-8.027, 0.0, -6.02], [-4.013, 0.0, -6.02], [0.0, 0.0, -6.02], [-16.053, 0.0, -6.02], [-12.04, 4.257, -4.013], [-8.027, 4.257, -4.013], [-4.013, 4.257, -4.013], [0.0, 4.257, -4.013], [-16.053, 4.257, -4.013], [-10.033, 2.838, -4.013], [-6.02, 2.838, -4.013], [-2.007, 2.838, -4.013], [-18.06, 2.838, -4.013], [-14.047, 2.838, -4.013], [-10.033, 1.419, -2.007], [-6.02, 1.419, -2.007], [-2.007, 1.419, -2.007], [-18.06, 1.419, -2.007], [-14.047, 1.419, -2.007], [-8.027, 0.0, -2.007], [-4.013, 0.0, -2.007], [0.0, 0.0, -2.007], [-16.053, 0.0, -2.007], [-12.04, 0.0, -2.007], [-8.027, 4.257, 0.0], [-4.013, 4.257, 0.0], [0.0, 4.257, 0.0], [-16.053, 4.257, 0.0], [-12.04, 4.257, 0.0], [-6.02, 2.838, 0.0], [-2.007, 2.838, 0.0], [-18.06, 2.838, 0.0], [-14.047, 2.838, 0.0], [-10.033, 2.838, 0.0], [-6.02, 1.419, 2.007], [-2.007, 1.419, 2.007], [-18.06, 1.419, 2.007], [-14.047, 1.419, 2.007], [-10.033, 1.419, 2.007], [-4.013, 0.0, 2.007], [0.0, 0.0, 2.007], [-16.053, 0.0, 2.007], [-12.04, 0.0, 2.007], [-8.027, 0.0, 2.007], [-4.013, 4.257, 4.013], [0.0, 4.257, 4.013], [-16.053, 4.257, 4.013], [-12.04, 4.257, 4.013], [-8.027, 4.257, 4.013], [-2.007, 2.838, 4.013], [-18.06, 2.838, 4.013], [-14.047, 2.838, 4.013], [-10.033, 2.838, 4.013], [-6.02, 2.838, 4.013], [-2.007, 1.419, 6.02], [-18.06, 1.419, 6.02], [-14.047, 1.419, 6.02], [-10.033, 1.419, 6.02], [-6.02, 1.419, 6.02], [0.0, 0.0, 6.02], [-16.053, 0.0, 6.02], [-12.04, 0.0, 6.02], [-8.027, 0.0, 6.02], [-4.013, 0.0, 6.02], [-20.046, 4.241, 7.981], [-2.02, 2.864, 7.993], [-16.051, 4.265, 8.015], [-6.025, 2.827, 8.024], [-14.026, 2.86, 8.031], [-4.03, 4.256, 8.033], [-18.05, 2.844, 8.022], [-10.051, 2.83, 8.028], [-8.036, 4.242, 8.057], [-12.037, 4.287, 8.07], [-20.07, 0.03, 9.92], [-2.001, 1.409, 9.941], [-16.05, 0.068, 9.97], [-6.051, 1.328, 9.992], [-10.026, 1.416, 10.038], [-14.042, 1.465, 10.055], [-3.978, 5.636, 10.074], [-18.067, 1.486, 10.068], [-8.07, 5.601, 10.123], [-12.054, 5.66, 10.148], [-0.152, 4.302, 11.905], [-6.001, 2.791, 11.944], [-16.045, 4.475, 12.036], [-18.085, 3.092, 12.019], [-3.917, 4.144, 12.103], [-1.885, 2.563, 12.077], [-9.978, 2.73, 12.127], [-14.235, 2.778, 12.172], [-11.991, 4.196, 12.259], [-8.141, 4.539, 12.415], [-10.179, 0.433, 13.673], [-0.596, 0.568, 13.716], [-15.37, 0.752, 13.881], [-5.314, 0.94, 13.856], [-6.028, 3.945, 14.113], [-18.114, 2.379, 14.586], [-3.191, 4.006, 14.762], [-8.273, 2.567, 14.84], [-13.126, 3.853, 14.863], [-12.492, 1.126, 15.959], [-17.549, 5.163, 15.805], [-7.575, 5.374, 15.998], [-2.6, 1.267, 15.87], [-19.843, 1.04, 16.27], [-9.834, 1.014, 16.418], [-14.753, -0.231, 16.391], [-4.898, -0.19, 16.333], [-0.369, 3.899, 16.4], [-10.481, 3.921, 16.594], [-15.477, 2.62, 16.652], [-5.59, 2.597, 16.54], [-3.243, 4.009, 18.025], [-13.208, 3.965, 18.196], [-18.251, 2.519, 18.031], [-8.242, 2.56, 18.175], [-13.971, 1.106, 18.49], [-3.982, 1.167, 18.363], [-8.98, 5.406, 18.541], [-18.988, 5.369, 18.363], [-11.248, 1.108, 18.878], [-1.229, 1.086, 18.699], [-6.232, 5.432, 18.819], [-16.258, 5.364, 18.758], [-10.57, 3.952, 20.238], [-0.535, 3.926, 20.02], [-5.557, 2.611, 20.15], [-15.607, 2.531, 20.14], [-2.813, 2.582, 20.429], [-12.864, 2.54, 20.581], [-7.825, 4.013, 20.566], [-17.89, 3.909, 20.432], [-13.587, 5.391, 20.908], [-3.566, 5.412, 20.779], [-18.614, 1.087, 20.778], [-8.535, 1.18, 20.975]]}}], "run_times": ["structure search with the learned potential PET-MAD, 3 runs (197 to 234 atoms): 564 to 985 s each on 16 vCPUs (AMD EPYC, Intel Xeon).", "r²SCAN relaxation in our DFT code, 3 runs (197 to 234 atoms): 410 to 486 s each on 60 vCPUs (AMD EPYC, Intel Xeon).", "r²SCAN single point in our DFT code (210 atoms): 838 s on 60 vCPUs (AMD EPYC).", "r²SCAN single point in our DFT code, 2 runs (197 to 234 atoms): 224 to 516 s each on 60 vCPUs (AMD EPYC)."]}